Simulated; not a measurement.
{"formula": "Mg4PdAl", "space_group": "I422", "property": "relaxed structure and formation energy", "method": {"name": "r²SCAN", "program": "dft", "known_error": "On alloys and other crystals with few anions or none in our tests, it missed measured formation enthalpies by 0.05 eV per atom and volumes by 1.5% on average. Its competing phases and elements may have used any of our builds. Put on one zero, their energies agreed within 0.13 meV per atom in nine of ten, but about one magnetic run in fifty ended in another state."}, "notes": ["A learned potential took the relaxation's first steps, and DFT finished it. No distortion of lower symmetry was looked for, except any that an order of spins or orbitals brings, so the crystal may be unstable against one.", "The hull is built from a list of measured and predicted phases of these elements, in the same method. Most of those were relaxed by a learned potential and then loosely by DFT, which in a few left the potential's cell as it was.", "In our tests the cohesive energies of 22 transition metals missed by 0.4 eV per atom on average, and a compound carries its elements' errors in proportion.", "The states at the Fermi level are averaged over about 0.1 eV.", "The formation energy is relative to hcp Mg, fcc Pd (ferromagnetic in r²SCAN, unlike the real metal; the moments lower that metal by about 10 meV per Pd atom) and fcc Al.", "Our list of phases has no other structure of this formula, so none was compared."], "structure": {"cell": {"a": 6.726, "c": 5.185}, "sites": [["Mg", "8j", 0.3383, 0.8383, 0.25], ["Pd", "2a", 0, 0, 0], ["Al", "2b", 0, 0, 0.5]], "relaxed_in": "r²SCAN", "before_relaxation": {"source": "a calculated one from the Alexandria database", "space_group": "I422", "cell": {"a": 6.784, "c": 5.204}, "sites": [["Mg", "8j", 0.3388, 0.8388, 0.25], ["Pd", "2a", 0, 0, 0], ["Al", "2b", 0, 0, 0.5]]}}, "values": {"formation_energy_eV_per_atom": -0.303, "energy_above_hull_meV_per_atom": 37, "cohesive_energy_eV_per_atom": 2.73, "band_gap_eV": 0.0, "states_at_fermi_level_per_eV_per_atom": 0.29, "unenhanced_sommerfeld_coefficient_mJ_per_K2_per_mol_of_atoms": 0.69, "density_g_per_cm3": 3.27, "volume_Å3_per_atom": 19.55, "magnetic_order": "none", "dimensions_of_bonding": 3, "is_polar": false, "nearest_neighbours_Å": {"Pd–Al": 2.59, "Mg–Pd": 2.84}, "neighbours": {"Mg": "2 Pd at 2.84 Å, 2 Al at 2.84 Å and 7 Mg (1 at 3.08, 2 at 3.09 and 4 at 3.38 Å)", "Pd": "2 Al at 2.59 Å and 8 Mg at 2.84 Å", "Al": "2 Pd at 2.59 Å and 8 Mg at 2.84 Å"}, "lowest_mixture_of_other_formulas": [{"formula": "Mg3Pd2Al", "space_group": "Fd-3m", "share_of_atoms": 0.4, "formation_energy_eV_per_atom": -0.647, "structure_is_by_analogy": true}, {"formula": "Mg", "share_of_atoms": 0.4}, {"formula": "Mg2PdAl3", "space_group": "P6_3/mmc", "share_of_atoms": 0.2, "formation_energy_eV_per_atom": -0.408, "structure_is_from": "Alexandria"}], "energy_above_that_mixture_meV_per_atom": 37}, "notes_on_the_results": {"notes": ["The relaxed crystal is itself among the listed phases, one from Alexandria.", "No moments survive from a start with parallel spins."]}, "run_times": {"relaxation_and_ground_state": ["The learned potential PET-MAD, first guess at the structure, which DFT may not use (6 atoms): 14 s on 4 vCPUs (AMD EPYC).", "r²SCAN single point, 4 runs (6 atoms): from 7 s (7×7×7 k-mesh, light settings) to 12 s (768 k-points) on 4 vCPUs (AMD EPYC), summing to 37 s.", "r²SCAN relaxation (6 atoms, 7×7×7 k-mesh, 5 steps): 11 s on 4 vCPUs (AMD EPYC).", "r²SCAN relaxation (6 atoms, 768 k-points, 4 steps): 10 s on 16 vCPUs (AMD EPYC).", "r²SCAN single point with band energies (6 atoms, 360 k-points, bands at 216 k-points): 24 s on 4 vCPUs (AMD EPYC).", "Together these used 8.4 vCPU-minutes."]}}